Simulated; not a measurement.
{"formula": "Cr(SO4)F", "space_group": "P-1", "property": "orbital make-up of the electronic states", "method": {"name": "r²SCAN+U (U = 1 eV on Cr), with Löwdin's projections of the states", "program": "our DFT code", "known_error": "In our tests on eleven compounds of Cr to Ni, VASP's U, which acts on other orbitals than our DFT code's, gave the d states 1 to 9 points more of the valence edge, in one made the lowest empty state another band's, and moved the d states' centre up by up to 0.4 eV and the anion's p down by up to 0.6 in the five where those were compared, while another choice of orbitals often changes a share by 10 to 60% of itself."}, "notes": ["Our DFT code projects the states on free atoms' orbitals, made orthogonal by Löwdin's method, and our own script averages over energy, so counts and shares are approximate.", "A shell's centre is the mean energy of the middle 80% of its filled states, over all its element's atoms, and its marks are the means around their 10% and 90% points. Its count includes its share of the bonds, so a formally empty shell has one too.", "What a shell has below the lowest energy that is counted, as in the 2s bands of N, O and F, is left out, so its count can be short.", "Energies are from the valence-band top, and states are counted down to −12 eV. A shell may have gaps between its marks, so its centre is a mean and needn't be a level. Weight in a distant band can pull a mark far out, and the centre too.", "The U lowers the filled states of the shell that it acts on and raises the empty ones, so these figures depend on its size.", "The shares of the highest filled and the lowest empty state are means over any states that are degenerate with them. Those within 0.3 eV can differ, since a flatter band nearby can outweigh that state.", "The rest of the states lies in shells that aren't named, such as most elements' outer s, or in no orbital, as between the atoms. Most metals' empty p shells aren't projected on, so their neighbours' counts and shares take in part of that weight.", "The remaining notes are on the crystal's structure and ground state.", "In our tests on oxides, the gap in r²SCAN with a U missed measured ones by 0.5 eV on average, and was about as often too wide as too narrow.", "r²SCAN+U can choose the wrong magnetic order, or give one to a crystal that really has none."], "values": {"filled_shells": {"Cr 3d": {"electrons_per_atom": 4.0, "centre_eV": -2.31, "lower_mark_eV": -6.2, "upper_mark_eV": -0.3}, "S 3p": {"electrons_per_atom": 1.2, "centre_eV": -6.93, "lower_mark_eV": -7.8, "upper_mark_eV": -3.5}, "O 2p": {"electrons_per_atom": 4.9, "centre_eV": -3.63, "lower_mark_eV": -7.8, "upper_mark_eV": -1.0}, "F 2p": {"electrons_per_atom": 5.6, "centre_eV": -4.09, "lower_mark_eV": -5.7, "upper_mark_eV": -2.2}}, "shares_within_0.3_eV_of_the_valence_band_top_percent": {"O 2p": 49, "Cr 3d": 45, "F 2p": 3, "S 3p": 1, "the rest": 3}, "shares_within_0.3_eV_of_the_conduction_band_bottom_percent": {"Cr 3d": 73, "O 2p": 11, "F 2p": 3, "S 3p": 2, "the rest": 12}, "shares_of_the_highest_filled_state_percent": {"O 2p": 52, "Cr 3d": 44, "F 2p": 1, "the rest": 3}, "shares_of_the_lowest_empty_state_percent": {"Cr 3d": 71, "O 2p": 12, "S 3p": 1, "F 2p": 1, "the rest": 15}}, "structure": {"cell": {"a": 5.146, "b": 5.081, "c": 7.279, "alpha": 67.93, "beta": 68.33, "gamma": 83.43}, "sites": [["Cr", "1a", 0, 0, 0], ["Cr", "1g", 0, 0.5, 0.5], ["S", "2i", 0.3577, 0.0674, 0.2627], ["O", "2i", 0.2383, 0.1972, 0.4252], ["O", "2i", 0.2131, 0.1684, 0.1079], ["O", "2i", 0.3445, 0.8452, 0.8451], ["O", "2i", 0.3344, 0.7544, 0.3667], ["F", "2i", 0.0598, 0.3523, 0.7643]], "relaxed_in": "r²SCAN+U (U = 1 eV on Cr)", "starting_structure": "a calculated one from the Open Quantum Materials Database"}, "ground_state": {"method": "r²SCAN+U", "program": "our DFT code", "energy_above_hull_meV_per_atom": 0, "magnetic_order": "antiferromagnetic"}, "run_times": {"this_property": ["Our DFT code, r²SCAN+U single point with density of states (28 atoms, 72 k-points, 648-point k-mesh for the density of states, spin-polarised): 3.4 min on 16 vCPUs (AMD EPYC)."]}}